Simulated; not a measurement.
{"formula": "Fe2VS4", "space_group": "P-1", "property": "orbital make-up of the electronic states", "method": {"name": "r²SCAN, with Löwdin's projections of the states", "program": "our DFT code", "known_error": "In our tests on 61 crystals, our DFT code and VASP agreed within 0.05 eV on a centre and 1 point on a share nine times in ten, but another choice of orbitals often changes a share by 10 to 60% of itself, and typically moves a centre by 0.1 eV, or by 0.3 for an early metal's d and 0.7 for a metal's p."}, "notes": ["Our DFT code projects the states on free atoms' orbitals, made orthogonal by Löwdin's method, and our own script averages over energy, so counts and shares are approximate.", "A shell's centre is the mean energy of the middle 80% of its filled states, over all its element's atoms, and its marks are the means around their 10% and 90% points. Its count includes its share of the bonds, so a formally empty shell has one too.", "Energies are from the Fermi level, and states are counted down to −12 eV, or −17 for V 3d and S 3p. A shell may have gaps between its marks, so its centre is a mean and needn't be a level. Weight in a distant band can pull a mark far out, and the centre too.", "Densities of states are of both spins, and are converged to about 5%, except beside narrow peaks and in dips. Those at the Fermi level are averaged over about 0.1 eV, so beside a steep edge they take in its tail.", "The rest of the states lies in shells that aren't named, such as most elements' outer s, or in no orbital, as between the atoms. Most metals' empty p shells aren't projected on, so their neighbours' counts and shares take in part of that weight.", "The remaining notes are on the crystal's structure and ground state.", "Without a U, r²SCAN can turn an insulating sulfide or selenide with moments into a metal, as r²SCAN did GaV₄S₈ in our tests, though most such metals had no gap in HSE06 either.", "r²SCAN can give a metal moments that are too large, or that the real one lacks, and can choose the wrong order."], "values": {"filled_shells": {"Fe 3d": {"electrons_per_atom": 6.2, "centre_eV": -4.07, "lower_mark_eV": -5.8, "upper_mark_eV": -1.0}, "V 3d": {"electrons_per_atom": 3.7, "centre_eV": -2.09, "lower_mark_eV": -5.9, "upper_mark_eV": -0.4}, "S 3p": {"electrons_per_atom": 4.8, "centre_eV": -3.84, "lower_mark_eV": -6.1, "upper_mark_eV": -1.3}}, "states_at_the_fermi_level_per_eV_per_atom": 0.44, "mean_states_per_eV_per_atom_in_ranges_from_the_fermi_level": {"−1.5 to 0 eV": 0.59, "−0.3 to 0 eV": 0.43, "0 to 0.3 eV": 0.48, "0 to 1.5 eV": 0.74}, "shares_at_the_fermi_level_percent": {"Fe 3d": 41, "V 3d": 30, "S 3p": 26, "the rest": 4}, "states_at_the_fermi_level_per_eV_per_atom_of_its_element": {"Fe 3d": 0.63, "V 3d": 0.92, "S 3p": 0.2}}, "structure": {"cell": {"a": 3.495, "b": 6.028, "c": 6.415, "alpha": 63.61, "beta": 74.92, "gamma": 88.85}, "sites": [["Fe", "2i", 0.3022, 0.3008, 0.4657], ["V", "1a", 0, 0, 0], ["S", "2i", 0.1024, 0.4453, 0.7661], ["S", "2i", 0.3722, 0.0286, 0.2647]], "relaxed_in": "r²SCAN", "starting_structure": "a guess, made by putting other elements into a known structure and scaling its cell"}, "ground_state": {"method": "r²SCAN", "program": "our DFT code", "energy_above_hull_meV_per_atom": 71, "magnetic_order": "antiferromagnetic"}, "notes_on_the_results": {"notes": ["Within 1.5 eV of the Fermi level the density of states, per eV and atom and averaged over about 0.1 eV, is highest (1.44) at +0.70 eV. It stays above half of that from +0.38 to +0.93 eV. Within 1.5 eV of the Fermi level it is lowest (0.42) at −0.20 eV.", "The remaining notes are on the crystal's structure and ground state.", "The crystal's relaxation began in space group C2/m with 7 atoms in the primitive cell, and didn't keep that symmetry.", "Another structure of this formula, one from the Materials Project in space group Cm, lies 24 meV per atom below the crystal."]}, "run_times": {"this_property": ["Our DFT code, r²SCAN single point with density of states (14 atoms, 294 k-points, 1,440-point k-mesh for the density of states, spin-polarised): 2.1 min on 16 vCPUs (AMD EPYC)."]}}